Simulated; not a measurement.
{"formula": "LaPtAl3", "space_group": "Pnma", "property": "orbital make-up of the electronic states", "method": {"name": "r²SCAN, with Löwdin's projections of the states", "program": "our DFT code", "known_error": "In our tests on 61 crystals, our DFT code and VASP agreed within 0.05 eV on a centre and 1 point on a share nine times in ten, but another choice of orbitals often changes a share by 10 to 60% of itself, and typically moves a centre by 0.1 eV, or by 0.3 for an early metal's d and 0.7 for a metal's p."}, "notes": ["Our DFT code projects the states on free atoms' orbitals, made orthogonal by Löwdin's method, and our own script averages over energy, so counts and shares are approximate.", "A shell's centre is the mean energy of the middle 80% of its filled states, over all its element's atoms, and its marks are the means around their 10% and 90% points. Its count includes its share of the bonds, so a formally empty shell has one too.", "Energies are from the Fermi level, and states are counted down to −12 eV, or −17 for La 5d and Al 3p. A shell may have gaps between its marks, so its centre is a mean and needn't be a level. Weight in a distant band can pull a mark far out, and the centre too.", "Densities of states are of both spins, and are converged to about 5%, except beside narrow peaks and in dips. Those at the Fermi level are averaged over about 0.1 eV, so beside a steep edge they take in its tail.", "The rest of the states lies in shells that aren't named, such as most elements' outer s, or in no orbital, as between the atoms. Most metals' empty p shells aren't projected on, so their neighbours' counts and shares take in part of that weight.", "The d shell of La is wide enough to take in part of the neighbours' states, so its weight in the filled states and at the Fermi level can be too high.", "The f shell of La is empty in the free atom, so its count is mixed in from other states, and its weight in the filled states and at the Fermi level depends much on the projection.", "These states are calculated without spin–orbit coupling, which would split Pt 5d."], "values": {"filled_shells": {"La 5d": {"electrons_per_atom": 2.4, "centre_eV": -1.99, "lower_mark_eV": -6.0, "upper_mark_eV": -0.3}, "La 4f": {"electrons_per_atom": 0.1, "centre_eV": -1.52, "lower_mark_eV": -4.9, "upper_mark_eV": -0.2}, "Pt 5d": {"electrons_per_atom": 9.0, "centre_eV": -4.44, "lower_mark_eV": -5.8, "upper_mark_eV": -2.5}, "Al 3p": {"electrons_per_atom": 2.1, "centre_eV": -3.19, "lower_mark_eV": -7.5, "upper_mark_eV": -0.6}}, "states_at_the_fermi_level_per_eV_per_atom": 0.36, "mean_states_per_eV_per_atom_in_ranges_from_the_fermi_level": {"−1.5 to 0 eV": 0.55, "−0.3 to 0 eV": 0.5, "0 to 0.3 eV": 0.35, "0 to 1.5 eV": 0.33}, "shares_at_the_fermi_level_percent": {"La 5d": 39, "Al 3p": 38, "Pt 5d": 9, "La 4f": 4, "the rest": 11}, "states_at_the_fermi_level_per_eV_per_atom_of_its_element": {"La 5d": 0.7, "La 4f": 0.068, "Pt 5d": 0.16, "Al 3p": 0.22}}, "structure": {"cell": {"a": 8.455, "b": 4.295, "c": 11.122}, "sites": [["La", "4c", 0.1846, 0.25, 0.0161], ["Pt", "4c", 0.097, 0.25, 0.3542], ["Al", "4c", 0.056, 0.25, 0.5835], ["Al", "4c", 0.3595, 0.25, 0.7234], ["Al", "4c", 0.3789, 0.25, 0.2895]], "relaxed_in": "r²SCAN", "starting_structure": "a calculated one from the Alexandria database"}, "ground_state": {"method": "r²SCAN", "program": "our DFT code", "energy_above_hull_meV_per_atom": 48, "magnetic_order": "none"}, "notes_on_the_results": {"notes": ["Within 1.5 eV of the Fermi level the density of states, per eV and atom and averaged over about 0.1 eV, is highest (0.65) at −1.15 eV. It stays above half of that from −2.43 to +0.53 eV, which reaches beyond those 1.5 eV. Within 1.5 eV of the Fermi level it is lowest (0.24) at +1.10 eV.", "The remaining notes are on the crystal's structure and ground state.", "The crystal lies 48 meV per atom above another structure of this formula, one from Alexandria in space group I4mm."]}, "run_times": {"this_property": ["Our DFT code, r²SCAN single point with density of states (20 atoms, 160 k-points, 720-point k-mesh for the density of states): 38 s on 16 vCPUs (AMD EPYC)."]}}